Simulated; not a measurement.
{"film": "amorphous In–Zn oxide (In:Zn = 1:3)", "defect": "one added H", "method": "Plane-wave PAW DFT in VASP 6.6.1, with the potentials In_d, Ga_d_GW, Zn, O and H, at 450 eV, in a periodic amorphous cell of about 72 metal atoms, made self-consistent at the one k-point (¼, ¼, ¼). Each run begins with a rough one in PBEsol, which in a charged cell gives a BRMIX warning, as it starts from neutral atoms. Every run is a single point at a structure that r²SCAN relaxed in our DFT code, in a cell that a learned potential had quenched. A defect's structure is a minimum from a search about one site. It needn't be the lowest there, nor its charge the stable one. The cell has one defect for about 100 O, and a uniform background cancels any charge. Its O are matched to the perfect film's by the least movement, which also names any vacant site, and a distance from the defect is from the nearest of that site and its H. r²SCAN and LAK are meta-GGAs, and HSE06 is a screened hybrid. A quadrupole coupling, as NMR sees it, is C_Q = eQV_zz/h, where V_zz is the largest principal value in size of the electric field gradient at the nucleus, with the atoms at rest and no spin. η is that tensor's asymmetry, from 0 to 1, and near 1 the sign of C_Q means little. Q is 2.85783 for ²H, −25.58 for ¹⁷O, 772 for ¹¹⁵In, 107 for ⁷¹Ga and 122 for ⁶⁷Zn, in mb (Pyykkö, Mol. Phys. 116, 1328, 2018), the last good to 8%. The cores are frozen, so their polarisation is left out. The atoms described are any H, any hydroxyl's O, the nearest metal to any H on metal and, where electrons are trapped, the nearby metal or pair of metals whose spheres gain most s electrons in r²SCAN. Beside an H, those must also match the metals that hold the electrons in our DFT code. If that leaves no O or no metal, the most changed one is added, which is that within 4 Å whose 1s level the defect moves most, up or down. In, Ga and Zn count as bonded to O within 2.65, 2.35 and 2.5 Å, and to H within 2.45, 2.2 and 2.25, and H to O within 1.3.", "film's_making": "The film is modelled by 7 cubic, periodic and stoichiometric cells of 153 atoms, with no surface and no hydrogen of their own. A learned potential cooled each from a melt, at 30 K/ps from 1,900 to 700 K, at no pressure. Most compositions were cooled more slowly, but those like this one then tend to crystallise. 3 more of this film's cells were dropped for beginning to crystallise. r²SCAN relaxed the cells to zero pressure, though a cube keeps a shear stress of about 1 GPa, and aged them: it put a vacancy (neutral, and +2) or a proton at each O, or a hydride beside each metal atom, relaxed, undid that and relaxed again, and kept any form that was over 0.04 eV lower with no O–O or metal–metal bond. A wider search can still find lower ones. A sputtered or ALD film isn't made so, and its structure may differ.", "known_errors": "Against PySCF's r²SCAN with all electrons in 11 small molecules, the gradients at In, Ga and Zn were on average 10 to 12% too small with the usual potentials, and 2 to 4% with semicore ones, which free the next s and p shells. With either they were about 4% too small at O, and 3% too large at H. In four cells of amorphous InGaZnO₄, semicore potentials raised In's by 10%, Ga's by 9% and Zn's by 4%. No value here is corrected for that. In five defects' cells with the usual potentials, a cutoff of 600 eV or four k-points moved an element's in r²SCAN by under 1% on average. No larger cell was tried, and no second code has repeated a film.", "lab_check": "Against seven measured couplings of Zn, Ga and O in crystalline oxides and hydroxides, r²SCAN's median miss was 20%, which misses our bar of 15%, LAK's 20% and HSE06's 18%. r²SCAN's were 20 to 26% too small at three Ga, 43% at the one Zn, and up to 17% too large at three O. With semicore potentials, which we tried afterwards, its median miss was 18%. We found none at In or H, or in a film.", "series": "Quadrupole couplings: added H atoms in amorphous In–Zn oxide (In:Zn = 1:3)", "cell": {"name": "cell 4, site 120", "atoms_with_no_defect": "In18 Zn54 O81", "side_Å": 12.36, "film's_density_g/cm³": 6.03}, "charge": "−1", "hydrogen_is": "a hydroxyl", "atoms_within_4_Å_of_the_defect_or_described_below,_by_their_numbers_in_this_cell,_xyz_in_Å": "H 153: 0.00 0.00 0.00; O 118: 0.69 0.56 0.41; O 104: 0.06 -1.75 -1.03; Zn 23: 2.13 -0.75 -0.46; Zn 61: 0.97 -0.20 2.33; Zn 67: -1.90 -1.62 -0.60; O 143: -2.12 -0.82 1.21; In 0: 0.55 2.66 -0.20; O 151: 1.90 -1.71 1.35; O 94: -2.55 0.06 -1.49; Zn 38: -2.43 1.14 1.32; Zn 51: 0.80 -3.04 0.25; O 120: -1.70 2.65 0.19; Zn 59: -1.15 -2.19 2.20; O 76: -0.09 2.56 -2.24; In 6: -2.22 2.24 -1.83; O 110: 2.47 -1.37 -2.41; O 119: -0.33 -1.06 3.56; Zn 31: -0.35 -2.42 -2.83; O 152: 0.73 3.23 1.87; O 133: 2.52 2.73 -0.85; Zn 69: -2.54 -3.78 -1.55", "about_this_form": ["In r²SCAN this form's highest filled level lies over the conduction edge or within 0.3 eV of it, so in a larger cell the band may take its electrons.", "Its H is bonded as at charge +1, and metals nearby trap the two further electrons. Except in Ga-rich films with no In, such forms nearly always lie over their site's form at +1 in HSE06, even with the Fermi level at the conduction edge."], "nuclei": [{"nucleus": "²H of atom 153", "is": "a hydroxyl's H", "neighbours_(and_how_many_O_each_metal_has)": "nearest O at 0.976 and 2.03 Å; its O has Zn at 2.09 Å (4 O), Zn at 2.13 Å (5 O), In at 2.19 Å (6 O)", "C_Q_MHz": {"r²SCAN": 0.269, "LAK": 0.269, "HSE06": 0.27}, "η": {"r²SCAN": 0.04, "LAK": 0.04, "HSE06": 0.04}}, {"nucleus": "¹⁷O of atom 118", "is": "a hydroxyl's O", "neighbours_(and_how_many_O_each_metal_has)": "Zn at 2.09 Å (4 O), Zn at 2.13 Å (5 O), In at 2.19 Å (6 O); H at 0.976 Å", "from_the_defect_Å": 0.98, "in_the_perfect_film": "Zn at 2.02 Å (4 O), Zn at 2.03 Å (4 O), Zn at 2.08 Å (4 O), In at 2.17 Å (6 O)", "moved_from_there_Å": 0.31, "in_the_perfect_film_in_r²SCAN": {"C_Q_MHz": -0.57, "η": 0.74}, "C_Q_MHz": {"r²SCAN": -5.15, "LAK": -5.45, "HSE06": -5.14}, "η": {"r²SCAN": 0.29, "LAK": 0.25, "HSE06": 0.33}}, {"nucleus": "⁶⁷Zn of atom 69", "is": "a metal with a share of the trapped electrons", "neighbours": "O at 2.01, 2.05 and 2.05 Å; nearest metal Zn at 2.45 Å", "from_the_defect_Å": 4.82, "in_the_perfect_film": "O at 1.97, 1.97, 2.04 and 2.09 Å; nearest metal Zn at 2.81 Å", "moved_from_there_Å": 0.31, "s_electrons_gained_in_r²SCAN": 0.1, "in_the_perfect_film_in_r²SCAN": {"C_Q_MHz": 21.0, "η": 0.66}, "C_Q_MHz": {"r²SCAN": -10.6, "LAK": -11.4, "HSE06": -11.7}, "η": {"r²SCAN": 0.27, "LAK": 0.34, "HSE06": 0.36}}, {"nucleus": "⁶⁷Zn of atom 67", "is": "a metal with a share of the trapped electrons", "neighbours": "O at 1.98, 2.01 and 2.01 Å; nearest metal Zn at 2.45 Å", "from_the_defect_Å": 2.57, "in_the_perfect_film": "O at 1.96, 1.97, 1.97 and 2.03 Å; nearest metal Zn at 2.98 Å", "moved_from_there_Å": 1.22, "s_electrons_gained_in_r²SCAN": 0.1, "in_the_perfect_film_in_r²SCAN": {"C_Q_MHz": 9.2, "η": 0.61}, "C_Q_MHz": {"r²SCAN": -11.7, "LAK": -12.4, "HSE06": -12.5}, "η": {"r²SCAN": 0.49, "LAK": 0.53, "HSE06": 0.61}}], "other_atoms_within_4_Å": {"columns": "the atom (and its neighbours), its distance from the defect in Å, C_Q in MHz in the perfect film in r²SCAN, the same here in r²SCAN, LAK and HSE06, and η here in r²SCAN", "rows": ["O 104 (Zn4) 2.03 -2.18 -2.41 -2.28 -2.55 0.69", "Zn 23 (5 O, was 4 O) 2.30 -18.1 18.3 18.9 18.7 0.53", "Zn 61 (4 O) 2.53 20.1 20.9 21.4 21.1 0.30", "O 143 (Zn4) 2.57 2.95 -2.98 -2.85 -3.01 0.40", "In 0 (6 O) 2.72 112 134 134 141 0.35", "O 151 (Zn4) 2.89 2.29 2.53 2.39 2.63 0.53", "O 94 (In2Zn2) 2.96 -1.78 1.41 1.33 1.50 0.40", "Zn 38 (4 O) 2.99 11.7 11.1 11.4 11.5 0.14", "Zn 51 (4 O) 3.15 -15.2 15.0 15.3 15.2 0.50", "O 120 (In2Zn2) 3.16 1.89 1.39 1.40 1.40 0.83", "Zn 59 (4 O) 3.31 22.4 22.2 22.5 22.6 0.63", "O 76 (In3Zn) 3.40 3.19 3.41 3.13 3.61 0.16", "In 6 (6 O) 3.65 162 190 187 197 0.58", "O 110 (InZn3) 3.71 -1.74 -1.79 -1.70 -1.81 0.32", "O 119 (Zn4) 3.73 1.49 -1.71 -1.65 -1.74 0.89", "Zn 31 (4 O) 3.74 21.3 -18.6 -19.0 -19.4 0.55", "O 152 (In2Zn2) 3.80 3.14 3.25 3.07 3.39 0.80", "O 133 (InZn2) 3.81 3.68 3.69 3.38 3.92 0.56"]}, "run_times": ["r²SCAN ground state, with core levels and field gradients, in VASP, 2 runs (153 to 154 atoms): 417 to 579 s each on 16 vCPUs (AMD EPYC, Intel Xeon).", "LAK ground state, with core levels and field gradients, in VASP (154 atoms): 493 s on 16 vCPUs (AMD EPYC).", "HSE06 ground state, with core levels and field gradients, in VASP (154 atoms): 3,008 s on 16 vCPUs (AMD EPYC)."]}